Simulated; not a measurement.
{"series": "Core levels of the products of the adsorption of Hf(NEtMe)4 on hydroxylated amorphous oxides", "what_changes": "the oxide", "about": "These values are gathered from the members' own records, and the series may have further members that aren't given here. A pair of members is compared in the methods that have both. The methods disagree on it if two put it in opposite orders, each by more than any stated margin, and it's otherwise too close to tell if one is within that margin. Signs are counted likewise. A percentage is null where the mean size is within the margin. Agreement between methods doesn't show that they're right.", "quantities": [{"quantity": "Hf 4f7/2 binding energy from the clean face's vacuum level, in eV", "methods_and_checks": ["Plane-wave PAW DFT in VASP 6.6.1, as the difference of total energies with and without a core hole, corrected on a surface for the hole's periodic images. Each functional takes the same structure, which r²SCAN+rVV10 in our DFT code relaxed, mostly from a learned potential's proposal. Each element's binding energies are tied to one measured line, so the functionals' agreement on their size shows little, and it's their changes between members that test them. The runs have a frozen core, and on our test molecules r²SCAN's 2p shifts of Al, Si, P and S were on average 6 to 7% larger than all-electron PySCF's, by up to 0.6 eV, and some metals' were off by as large a share or more. A small shift whose initial- and final-state parts nearly cancel can be off by a larger one. A member with unlike atoms of an element gives the sort that its note names. Unless the quantity names an element, that atom can be of another element from one member to the next, as the one that binds comes first. Outside metals each face has its own zero, its vacuum level, so a change of binding energy between faces includes that of their potentials, and spectra wouldn't show it as it stands. Members can differ in their site and coverage, and their own records have the known errors."], "members": [{"member": "amorphous Al₂O₃ with 7.2 OH per nm²", "note": "4f7/2 of Hf in C12H33HfN4, bonded to 4 N, and to O of the surface; its sort is unchecked against measurements", "r²SCAN": 20.76, "HSE06": 20.77, "PBEsol": 20.4}, {"member": "amorphous SiO₂ with 4.1 OH per nm²", "note": "4f7/2 of Hf in C12H33HfN4, bonded to 4 N, and to 2 O of the surface; its sort is unchecked against measurements", "r²SCAN": 20.27, "HSE06": 20.27, "PBEsol": 19.92}, {"member": "amorphous InGaZnO₄ with 6.9 OH per nm²", "note": "4f7/2 of Hf in C12H33HfN4, bonded to 4 N, and to 2 O of the surface; its sort is unchecked against measurements", "r²SCAN": 20.3, "HSE06": 20.33, "PBEsol": 19.95}, {"member": "amorphous HfO₂ with 6.7 OH per nm²", "note": "4f7/2 of Hf in C12H33HfN4, bonded to 4 N, and to 2 O of the surface; its sort is unchecked against measurements", "r²SCAN": 19.71, "HSE06": 19.72, "PBEsol": 19.37}], "agreement": {"margin": 0.1, "all methods": {"on_each_member's_sign": {"agree": 4, "disagree": 0}, "on_each_pair's_order": {"agree": 5, "disagree": 0, "too_close_to_tell": 1}}, "HSE06 against r²SCAN": {"on_each_member's_sign": {"agree": 4, "disagree": 0}, "on_each_pair's_order": {"agree": 5, "disagree": 0, "too_close_to_tell": 1}, "mean_difference": 0.0125, "mean_absolute_difference_as_percent_of_the_mean_size": 0.1, "mean_absolute_difference_in_changes_between_members_as_percent_of_their_mean_size": 2.8}, "PBEsol against r²SCAN": {"on_each_member's_sign": {"agree": 4, "disagree": 0}, "on_each_pair's_order": {"agree": 5, "disagree": 0, "too_close_to_tell": 1}, "mean_difference": -0.35, "mean_absolute_difference_as_percent_of_the_mean_size": 1.7, "mean_absolute_difference_in_changes_between_members_as_percent_of_their_mean_size": 1.9}}}, {"quantity": "shift from free Hf(NEtMe)4's Hf bonded to 4 N, in eV", "methods_and_checks": ["Plane-wave PAW DFT in VASP 6.6.1, as the difference of total energies with and without a core hole, corrected on a surface for the hole's periodic images. Each functional takes the same structure, which r²SCAN+rVV10 in our DFT code relaxed, mostly from a learned potential's proposal. Each element's binding energies are tied to one measured line, so the functionals' agreement on their size shows little, and it's their changes between members that test them. The runs have a frozen core, and on our test molecules r²SCAN's 2p shifts of Al, Si, P and S were on average 6 to 7% larger than all-electron PySCF's, by up to 0.6 eV, and some metals' were off by as large a share or more. A small shift whose initial- and final-state parts nearly cancel can be off by a larger one. A member with unlike atoms of an element gives the sort that its note names. Unless the quantity names an element, that atom can be of another element from one member to the next, as the one that binds comes first. Outside metals each face has its own zero, its vacuum level, so a change of binding energy between faces includes that of their potentials, and spectra wouldn't show it as it stands. Members can differ in their site and coverage, and their own records have the known errors."], "members": [{"member": "amorphous Al₂O₃ with 7.2 OH per nm²", "note": "4f7/2 of Hf in C12H33HfN4, bonded to 4 N, and to O of the surface; counted from free Hf(NEtMe)4's Hf bonded to 4 N; its sort is unchecked against measurements", "r²SCAN": 0.63, "HSE06": 0.65, "PBEsol": 0.54}, {"member": "amorphous SiO₂ with 4.1 OH per nm²", "note": "4f7/2 of Hf in C12H33HfN4, bonded to 4 N, and to 2 O of the surface; counted from free Hf(NEtMe)4's Hf bonded to 4 N; its sort is unchecked against measurements", "r²SCAN": 0.13, "HSE06": 0.14, "PBEsol": 0.06}, {"member": "amorphous InGaZnO₄ with 6.9 OH per nm²", "note": "4f7/2 of Hf in C12H33HfN4, bonded to 4 N, and to 2 O of the surface; counted from free Hf(NEtMe)4's Hf bonded to 4 N; its sort is unchecked against measurements", "r²SCAN": 0.17, "HSE06": 0.2, "PBEsol": 0.09}, {"member": "amorphous HfO₂ with 6.7 OH per nm²", "note": "4f7/2 of Hf in C12H33HfN4, bonded to 4 N, and to 2 O of the surface; counted from free Hf(NEtMe)4's Hf bonded to 4 N; its sort is unchecked against measurements", "r²SCAN": -0.43, "HSE06": -0.41, "PBEsol": -0.49}], "agreement": {"margin": 0.1, "all methods": {"on_each_member's_sign": {"agree": 2, "disagree": 0, "too_close_to_tell": 2}, "on_each_pair's_order": {"agree": 5, "disagree": 0, "too_close_to_tell": 1}}, "HSE06 against r²SCAN": {"on_each_member's_sign": {"agree": 4, "disagree": 0}, "on_each_pair's_order": {"agree": 5, "disagree": 0, "too_close_to_tell": 1}, "mean_difference": 0.02, "mean_absolute_difference_as_percent_of_the_mean_size": 5.9, "mean_absolute_difference_in_changes_between_members_as_percent_of_their_mean_size": 1.9}, "PBEsol against r²SCAN": {"on_each_member's_sign": {"agree": 2, "disagree": 0, "too_close_to_tell": 2}, "on_each_pair's_order": {"agree": 5, "disagree": 0, "too_close_to_tell": 1}, "mean_difference": -0.075, "mean_absolute_difference_as_percent_of_the_mean_size": 22.1, "mean_absolute_difference_in_changes_between_members_as_percent_of_their_mean_size": 3.1}}}, {"quantity": "N 1s binding energy from the clean face's vacuum level, in eV", "methods_and_checks": ["Plane-wave PAW DFT in VASP 6.6.1, as the difference of total energies with and without a core hole, corrected on a surface for the hole's periodic images. Each functional takes the same structure, which r²SCAN+rVV10 in our DFT code relaxed, mostly from a learned potential's proposal. Each element's binding energies are tied to one measured line, so the functionals' agreement on their size shows little, and it's their changes between members that test them. The runs have a frozen core, and on our test molecules r²SCAN's 2p shifts of Al, Si, P and S were on average 6 to 7% larger than all-electron PySCF's, by up to 0.6 eV, and some metals' were off by as large a share or more. A small shift whose initial- and final-state parts nearly cancel can be off by a larger one. A member with unlike atoms of an element gives the sort that its note names. Unless the quantity names an element, that atom can be of another element from one member to the next, as the one that binds comes first. Outside metals each face has its own zero, its vacuum level, so a change of binding energy between faces includes that of their potentials, and spectra wouldn't show it as it stands. Members can differ in their site and coverage, and their own records have the known errors."], "members": [{"member": "amorphous Al₂O₃ with 7.2 OH per nm²", "note": "1s of N in C12H33HfN4, bonded to H, 2 C and Hf; its sort is unchecked against measurements", "r²SCAN": 404.72, "HSE06": 404.83, "PBEsol": 404.73}, {"member": "amorphous SiO₂ with 4.1 OH per nm²", "note": "1s of N in C12H33HfN4, bonded to H, 2 C and Hf; its sort is unchecked against measurements", "r²SCAN": 404.7, "HSE06": 404.76, "PBEsol": 404.71}, {"member": "amorphous InGaZnO₄ with 6.9 OH per nm²", "note": "1s of N in C12H33HfN4, bonded to 2 C and Hf, and to Ga of the surface; its sort is unchecked against measurements", "r²SCAN": 403.17, "HSE06": 403.27, "PBEsol": 403.29}, {"member": "amorphous HfO₂ with 6.7 OH per nm²", "note": "1s of N in C12H33HfN4, bonded to H, 2 C and Hf; its sort is unchecked against measurements", "r²SCAN": 404.01, "HSE06": 404.07, "PBEsol": 404.01}], "agreement": {"margin": 0.1, "all methods": {"on_each_member's_sign": {"agree": 4, "disagree": 0}, "on_each_pair's_order": {"agree": 5, "disagree": 0, "too_close_to_tell": 1}}, "HSE06 against r²SCAN": {"on_each_member's_sign": {"agree": 4, "disagree": 0}, "on_each_pair's_order": {"agree": 5, "disagree": 0, "too_close_to_tell": 1}, "mean_difference": 0.0825, "mean_absolute_difference_as_percent_of_the_mean_size": 0.0, "mean_absolute_difference_in_changes_between_members_as_percent_of_their_mean_size": 3.6}, "PBEsol against r²SCAN": {"on_each_member's_sign": {"agree": 4, "disagree": 0}, "on_each_pair's_order": {"agree": 5, "disagree": 0, "too_close_to_tell": 1}, "mean_difference": 0.035, "mean_absolute_difference_as_percent_of_the_mean_size": 0.0, "mean_absolute_difference_in_changes_between_members_as_percent_of_their_mean_size": 6.7}}}, {"quantity": "shift from free Hf(NEtMe)4's N bonded to 2 C and Hf, in eV", "methods_and_checks": ["Plane-wave PAW DFT in VASP 6.6.1, as the difference of total energies with and without a core hole, corrected on a surface for the hole's periodic images. Each functional takes the same structure, which r²SCAN+rVV10 in our DFT code relaxed, mostly from a learned potential's proposal. Each element's binding energies are tied to one measured line, so the functionals' agreement on their size shows little, and it's their changes between members that test them. The runs have a frozen core, and on our test molecules r²SCAN's 2p shifts of Al, Si, P and S were on average 6 to 7% larger than all-electron PySCF's, by up to 0.6 eV, and some metals' were off by as large a share or more. A small shift whose initial- and final-state parts nearly cancel can be off by a larger one. A member with unlike atoms of an element gives the sort that its note names. Unless the quantity names an element, that atom can be of another element from one member to the next, as the one that binds comes first. Outside metals each face has its own zero, its vacuum level, so a change of binding energy between faces includes that of their potentials, and spectra wouldn't show it as it stands. Members can differ in their site and coverage, and their own records have the known errors."], "members": [{"member": "amorphous Al₂O₃ with 7.2 OH per nm²", "note": "1s of N in C12H33HfN4, bonded to H, 2 C and Hf; counted from free Hf(NEtMe)4's N bonded to 2 C and Hf; its sort is unchecked against measurements", "r²SCAN": 1.96, "HSE06": 2.02, "PBEsol": 1.79}, {"member": "amorphous SiO₂ with 4.1 OH per nm²", "note": "1s of N in C12H33HfN4, bonded to H, 2 C and Hf; counted from free Hf(NEtMe)4's N bonded to 2 C and Hf; its sort is unchecked against measurements", "r²SCAN": 1.95, "HSE06": 1.94, "PBEsol": 1.77}, {"member": "amorphous InGaZnO₄ with 6.9 OH per nm²", "note": "1s of N in C12H33HfN4, bonded to 2 C and Hf, and to Ga of the surface; counted from free Hf(NEtMe)4's N bonded to 2 C and Hf; its sort is unchecked against measurements", "r²SCAN": 0.42, "HSE06": 0.46, "PBEsol": 0.35}, {"member": "amorphous HfO₂ with 6.7 OH per nm²", "note": "1s of N in C12H33HfN4, bonded to H, 2 C and Hf; counted from free Hf(NEtMe)4's N bonded to 2 C and Hf; its sort is unchecked against measurements", "r²SCAN": 1.26, "HSE06": 1.26, "PBEsol": 1.08}], "agreement": {"margin": 0.1, "all methods": {"on_each_member's_sign": {"agree": 4, "disagree": 0}, "on_each_pair's_order": {"agree": 5, "disagree": 0, "too_close_to_tell": 1}}, "HSE06 against r²SCAN": {"on_each_member's_sign": {"agree": 4, "disagree": 0}, "on_each_pair's_order": {"agree": 5, "disagree": 0, "too_close_to_tell": 1}, "mean_difference": 0.0225, "mean_absolute_difference_as_percent_of_the_mean_size": 2.0, "mean_absolute_difference_in_changes_between_members_as_percent_of_their_mean_size": 4.7}, "PBEsol against r²SCAN": {"on_each_member's_sign": {"agree": 4, "disagree": 0}, "on_each_pair's_order": {"agree": 5, "disagree": 0, "too_close_to_tell": 1}, "mean_difference": -0.15, "mean_absolute_difference_as_percent_of_the_mean_size": 10.7, "mean_absolute_difference_in_changes_between_members_as_percent_of_their_mean_size": 6.4}}}, {"quantity": "C 1s binding energy from the clean face's vacuum level, in eV", "methods_and_checks": ["Plane-wave PAW DFT in VASP 6.6.1, as the difference of total energies with and without a core hole, corrected on a surface for the hole's periodic images. Each functional takes the same structure, which r²SCAN+rVV10 in our DFT code relaxed, mostly from a learned potential's proposal. Each element's binding energies are tied to one measured line, so the functionals' agreement on their size shows little, and it's their changes between members that test them. The runs have a frozen core, and on our test molecules r²SCAN's 2p shifts of Al, Si, P and S were on average 6 to 7% larger than all-electron PySCF's, by up to 0.6 eV, and some metals' were off by as large a share or more. A small shift whose initial- and final-state parts nearly cancel can be off by a larger one. A member with unlike atoms of an element gives the sort that its note names. Unless the quantity names an element, that atom can be of another element from one member to the next, as the one that binds comes first. Outside metals each face has its own zero, its vacuum level, so a change of binding energy between faces includes that of their potentials, and spectra wouldn't show it as it stands. Members can differ in their site and coverage, and their own records have the known errors."], "members": [{"member": "amorphous Al₂O₃ with 7.2 OH per nm²", "note": "1s of C in C12H33HfN4, bonded to 3 H and N; its sort is unchecked against measurements", "r²SCAN": 290.63, "HSE06": 290.66, "PBEsol": 290.56}, {"member": "amorphous SiO₂ with 4.1 OH per nm²", "note": "1s of C in C12H33HfN4, bonded to 3 H and N; the mean of 3 at 290.02 and 1 at 290.65 in r²SCAN; its sort is unchecked against measurements", "r²SCAN": 290.18, "HSE06": 290.2, "PBEsol": 290.13}, {"member": "amorphous InGaZnO₄ with 6.9 OH per nm²", "note": "1s of C in C12H33HfN4, bonded to 3 H and N; its sort is unchecked against measurements", "r²SCAN": 290.07, "HSE06": 290.11, "PBEsol": 290.02}, {"member": "amorphous HfO₂ with 6.7 OH per nm²", "note": "1s of C in C12H33HfN4, bonded to 3 H and N; its sort is unchecked against measurements", "r²SCAN": 289.6, "HSE06": 289.63, "PBEsol": 289.56}], "agreement": {"margin": 0.1, "all methods": {"on_each_member's_sign": {"agree": 4, "disagree": 0}, "on_each_pair's_order": {"agree": 5, "disagree": 0, "too_close_to_tell": 1}}, "HSE06 against r²SCAN": {"on_each_member's_sign": {"agree": 4, "disagree": 0}, "on_each_pair's_order": {"agree": 5, "disagree": 0, "too_close_to_tell": 1}, "mean_difference": 0.03, "mean_absolute_difference_as_percent_of_the_mean_size": 0.0, "mean_absolute_difference_in_changes_between_members_as_percent_of_their_mean_size": 1.9}, "PBEsol against r²SCAN": {"on_each_member's_sign": {"agree": 4, "disagree": 0}, "on_each_pair's_order": {"agree": 6, "disagree": 0}, "mean_difference": -0.0525, "mean_absolute_difference_as_percent_of_the_mean_size": 0.0, "mean_absolute_difference_in_changes_between_members_as_percent_of_their_mean_size": 2.8}}}, {"quantity": "shift from free Hf(NEtMe)4's C bonded to 3 H and N, in eV", "methods_and_checks": ["Plane-wave PAW DFT in VASP 6.6.1, as the difference of total energies with and without a core hole, corrected on a surface for the hole's periodic images. Each functional takes the same structure, which r²SCAN+rVV10 in our DFT code relaxed, mostly from a learned potential's proposal. Each element's binding energies are tied to one measured line, so the functionals' agreement on their size shows little, and it's their changes between members that test them. The runs have a frozen core, and on our test molecules r²SCAN's 2p shifts of Al, Si, P and S were on average 6 to 7% larger than all-electron PySCF's, by up to 0.6 eV, and some metals' were off by as large a share or more. A small shift whose initial- and final-state parts nearly cancel can be off by a larger one. A member with unlike atoms of an element gives the sort that its note names. Unless the quantity names an element, that atom can be of another element from one member to the next, as the one that binds comes first. Outside metals each face has its own zero, its vacuum level, so a change of binding energy between faces includes that of their potentials, and spectra wouldn't show it as it stands. Members can differ in their site and coverage, and their own records have the known errors."], "members": [{"member": "amorphous Al₂O₃ with 7.2 OH per nm²", "note": "1s of C in C12H33HfN4, bonded to 3 H and N; counted from free Hf(NEtMe)4's C bonded to 3 H and N (the mean of 4 such atoms, at 290.79 eV in r²SCAN, which lie from 290.73 to 290.92); its sort is unchecked against measurements", "r²SCAN": -0.16, "HSE06": -0.15, "PBEsol": -0.21}, {"member": "amorphous SiO₂ with 4.1 OH per nm²", "note": "1s of C in C12H33HfN4, bonded to 3 H and N; the mean of 3 at -0.77 and 1 at -0.14 in r²SCAN; counted from free Hf(NEtMe)4's C bonded to 3 H and N (the mean of 4 such atoms, at 290.79 eV in r²SCAN, which lie from 290.73 to 290.92); its sort is unchecked against measurements", "r²SCAN": -0.61, "HSE06": -0.61, "PBEsol": -0.64}, {"member": "amorphous InGaZnO₄ with 6.9 OH per nm²", "note": "1s of C in C12H33HfN4, bonded to 3 H and N; counted from free Hf(NEtMe)4's C bonded to 3 H and N (the mean of 4 such atoms, at 290.79 eV in r²SCAN, which lie from 290.73 to 290.92); its sort is unchecked against measurements", "r²SCAN": -0.72, "HSE06": -0.71, "PBEsol": -0.75}, {"member": "amorphous HfO₂ with 6.7 OH per nm²", "note": "1s of C in C12H33HfN4, bonded to 3 H and N; counted from free Hf(NEtMe)4's C bonded to 3 H and N (the mean of 4 such atoms, at 290.79 eV in r²SCAN, which lie from 290.73 to 290.92); its sort is unchecked against measurements", "r²SCAN": -1.19, "HSE06": -1.19, "PBEsol": -1.2}], "agreement": {"margin": 0.1, "all methods": {"on_each_member's_sign": {"agree": 4, "disagree": 0}, "on_each_pair's_order": {"agree": 5, "disagree": 0, "too_close_to_tell": 1}}, "HSE06 against r²SCAN": {"on_each_member's_sign": {"agree": 4, "disagree": 0}, "on_each_pair's_order": {"agree": 5, "disagree": 0, "too_close_to_tell": 1}, "mean_difference": 0.005, "mean_absolute_difference_as_percent_of_the_mean_size": 0.7, "mean_absolute_difference_in_changes_between_members_as_percent_of_their_mean_size": 1.3}, "PBEsol against r²SCAN": {"on_each_member's_sign": {"agree": 4, "disagree": 0}, "on_each_pair's_order": {"agree": 6, "disagree": 0}, "mean_difference": -0.03, "mean_absolute_difference_as_percent_of_the_mean_size": 4.5, "mean_absolute_difference_in_changes_between_members_as_percent_of_their_mean_size": 3.7}}}, {"quantity": "shift from free Hf(NEtMe)4's C bonded to 2 H, N and C, in eV", "methods_and_checks": ["Plane-wave PAW DFT in VASP 6.6.1, as the difference of total energies with and without a core hole, corrected on a surface for the hole's periodic images. Each functional takes the same structure, which r²SCAN+rVV10 in our DFT code relaxed, mostly from a learned potential's proposal. Each element's binding energies are tied to one measured line, so the functionals' agreement on their size shows little, and it's their changes between members that test them. The runs have a frozen core, and on our test molecules r²SCAN's 2p shifts of Al, Si, P and S were on average 6 to 7% larger than all-electron PySCF's, by up to 0.6 eV, and some metals' were off by as large a share or more. A small shift whose initial- and final-state parts nearly cancel can be off by a larger one. A member with unlike atoms of an element gives the sort that its note names. Unless the quantity names an element, that atom can be of another element from one member to the next, as the one that binds comes first. Outside metals each face has its own zero, its vacuum level, so a change of binding energy between faces includes that of their potentials, and spectra wouldn't show it as it stands. Members can differ in their site and coverage, and their own records have the known errors."], "members": [{"member": "amorphous Al₂O₃ with 7.2 OH per nm²", "note": "1s of C in C12H33HfN4, bonded to 2 H, N and C; the mean of 3 at -0.03 and 1 at 0.46 in r²SCAN; counted from free Hf(NEtMe)4's C bonded to 2 H, N and C; its sort is unchecked against measurements", "r²SCAN": 0.09, "HSE06": 0.1, "PBEsol": 0.04}, {"member": "amorphous SiO₂ with 4.1 OH per nm²", "note": "1s of C in C12H33HfN4, bonded to 2 H, N and C; the mean of 3 at -0.62 and 1 at 0.04 in r²SCAN; counted from free Hf(NEtMe)4's C bonded to 2 H, N and C; its sort is unchecked against measurements", "r²SCAN": -0.46, "HSE06": -0.47, "PBEsol": -0.48}, {"member": "amorphous InGaZnO₄ with 6.9 OH per nm²", "note": "1s of C in C12H33HfN4, bonded to 2 H, N and C; counted from free Hf(NEtMe)4's C bonded to 2 H, N and C; its sort is unchecked against measurements", "r²SCAN": -0.52, "HSE06": -0.5, "PBEsol": -0.53}, {"member": "amorphous HfO₂ with 6.7 OH per nm²", "note": "1s of C in C12H33HfN4, bonded to 2 H, N and C; the mean of 3 at -0.90 and 1 at -0.41 in r²SCAN; counted from free Hf(NEtMe)4's C bonded to 2 H, N and C; its sort is unchecked against measurements", "r²SCAN": -0.78, "HSE06": -0.78, "PBEsol": -0.79}], "agreement": {"margin": 0.1, "all methods": {"on_each_member's_sign": {"agree": 3, "disagree": 0, "too_close_to_tell": 1}, "on_each_pair's_order": {"agree": 5, "disagree": 0, "too_close_to_tell": 1}}, "HSE06 against r²SCAN": {"on_each_member's_sign": {"agree": 3, "disagree": 0, "too_close_to_tell": 1}, "on_each_pair's_order": {"agree": 5, "disagree": 0, "too_close_to_tell": 1}, "mean_difference": 0.005, "mean_absolute_difference_as_percent_of_the_mean_size": 2.2, "mean_absolute_difference_in_changes_between_members_as_percent_of_their_mean_size": 3.7}, "PBEsol against r²SCAN": {"on_each_member's_sign": {"agree": 3, "disagree": 0, "too_close_to_tell": 1}, "on_each_pair's_order": {"agree": 5, "disagree": 0, "too_close_to_tell": 1}, "mean_difference": -0.0225, "mean_absolute_difference_as_percent_of_the_mean_size": 4.9, "mean_absolute_difference_in_changes_between_members_as_percent_of_their_mean_size": 4.9}}}, {"quantity": "shift from free Hf(NEtMe)4's C bonded to 3 H and C, in eV", "methods_and_checks": ["Plane-wave PAW DFT in VASP 6.6.1, as the difference of total energies with and without a core hole, corrected on a surface for the hole's periodic images. Each functional takes the same structure, which r²SCAN+rVV10 in our DFT code relaxed, mostly from a learned potential's proposal. Each element's binding energies are tied to one measured line, so the functionals' agreement on their size shows little, and it's their changes between members that test them. The runs have a frozen core, and on our test molecules r²SCAN's 2p shifts of Al, Si, P and S were on average 6 to 7% larger than all-electron PySCF's, by up to 0.6 eV, and some metals' were off by as large a share or more. A small shift whose initial- and final-state parts nearly cancel can be off by a larger one. A member with unlike atoms of an element gives the sort that its note names. Unless the quantity names an element, that atom can be of another element from one member to the next, as the one that binds comes first. Outside metals each face has its own zero, its vacuum level, so a change of binding energy between faces includes that of their potentials, and spectra wouldn't show it as it stands. Members can differ in their site and coverage, and their own records have the known errors."], "members": [{"member": "amorphous Al₂O₃ with 7.2 OH per nm²", "note": "1s of C in C12H33HfN4, bonded to 3 H and C; the mean of 3 at 0.02 and 1 at 0.34 in r²SCAN; counted from free Hf(NEtMe)4's C bonded to 3 H and C; its sort is unchecked against measurements", "r²SCAN": 0.1, "HSE06": 0.11, "PBEsol": 0.04}, {"member": "amorphous SiO₂ with 4.1 OH per nm²", "note": "1s of C in C12H33HfN4, bonded to 3 H and C; the mean of 3 at -0.57 and 1 at 0.03 in r²SCAN; counted from free Hf(NEtMe)4's C bonded to 3 H and C; its sort is unchecked against measurements", "r²SCAN": -0.42, "HSE06": -0.42, "PBEsol": -0.42}, {"member": "amorphous InGaZnO₄ with 6.9 OH per nm²", "note": "1s of C in C12H33HfN4, bonded to 3 H and C; counted from free Hf(NEtMe)4's C bonded to 3 H and C; its sort is unchecked against measurements", "r²SCAN": -0.43, "HSE06": -0.4, "PBEsol": -0.42}, {"member": "amorphous HfO₂ with 6.7 OH per nm²", "note": "1s of C in C12H33HfN4, bonded to 3 H and C; counted from free Hf(NEtMe)4's C bonded to 3 H and C; its sort is unchecked against measurements", "r²SCAN": -0.75, "HSE06": -0.75, "PBEsol": -0.74}], "agreement": {"margin": 0.1, "all methods": {"on_each_member's_sign": {"agree": 3, "disagree": 0, "too_close_to_tell": 1}, "on_each_pair's_order": {"agree": 5, "disagree": 0, "too_close_to_tell": 1}}, "HSE06 against r²SCAN": {"on_each_member's_sign": {"agree": 3, "disagree": 0, "too_close_to_tell": 1}, "on_each_pair's_order": {"agree": 5, "disagree": 0, "too_close_to_tell": 1}, "mean_difference": 0.01, "mean_absolute_difference_as_percent_of_the_mean_size": 2.4, "mean_absolute_difference_in_changes_between_members_as_percent_of_their_mean_size": 3.9}, "PBEsol against r²SCAN": {"on_each_member's_sign": {"agree": 3, "disagree": 0, "too_close_to_tell": 1}, "on_each_pair's_order": {"agree": 5, "disagree": 0, "too_close_to_tell": 1}, "mean_difference": -0.01, "mean_absolute_difference_as_percent_of_the_mean_size": 4.7, "mean_absolute_difference_in_changes_between_members_as_percent_of_their_mean_size": 8.6}}}, {"quantity": "shift from the substrate's own line, of a surface atom that the species has changed, in eV", "methods_and_checks": ["Plane-wave PAW DFT in VASP 6.6.1, as the difference of total energies with and without a core hole, corrected on a surface for the hole's periodic images. Each functional takes the same structure, which r²SCAN+rVV10 in our DFT code relaxed, mostly from a learned potential's proposal. Each element's binding energies are tied to one measured line, so the functionals' agreement on their size shows little, and it's their changes between members that test them. The runs have a frozen core, and on our test molecules r²SCAN's 2p shifts of Al, Si, P and S were on average 6 to 7% larger than all-electron PySCF's, by up to 0.6 eV, and some metals' were off by as large a share or more. A small shift whose initial- and final-state parts nearly cancel can be off by a larger one. A member with unlike atoms of an element gives the sort that its note names. Unless the quantity names an element, that atom can be of another element from one member to the next, as the one that binds comes first. Outside metals each face has its own zero, its vacuum level, so a change of binding energy between faces includes that of their potentials, and spectra wouldn't show it as it stands. Members can differ in their site and coverage, and their own records have the known errors."], "members": [{"member": "amorphous Al₂O₃ with 7.2 OH per nm²", "note": "1s of surface O bonded to H and Al, and to Hf of the species; its sort is unchecked against measurements", "r²SCAN": 1.0, "HSE06": 1.03, "PBEsol": 0.95}, {"member": "amorphous SiO₂ with 4.1 OH per nm²", "note": "1s of surface O bonded to Si, and to Hf of the species; its sort is unchecked against measurements", "r²SCAN": -1.87, "HSE06": -1.86, "PBEsol": -1.77}, {"member": "amorphous InGaZnO₄ with 6.9 OH per nm²", "note": "1s of surface O bonded to Zn and Ga, and to Hf of the species; its sort is unchecked against measurements", "r²SCAN": -0.15, "HSE06": -0.16, "PBEsol": -0.08}, {"member": "amorphous HfO₂ with 6.7 OH per nm²", "note": "1s of surface O bonded to 2 Hf, and to Hf of the species; its sort is unchecked against measurements", "r²SCAN": 0.1, "HSE06": 0.09, "PBEsol": 0.05}], "agreement": {"margin": 0.1, "all methods": {"on_each_member's_sign": {"agree": 2, "disagree": 0, "too_close_to_tell": 2}, "on_each_pair's_order": {"agree": 6, "disagree": 0}}, "HSE06 against r²SCAN": {"on_each_member's_sign": {"agree": 3, "disagree": 0, "too_close_to_tell": 1}, "on_each_pair's_order": {"agree": 6, "disagree": 0}, "mean_difference": 0.005, "mean_absolute_difference_as_percent_of_the_mean_size": 1.9, "mean_absolute_difference_in_changes_between_members_as_percent_of_their_mean_size": 1.6}, "PBEsol against r²SCAN": {"on_each_member's_sign": {"agree": 2, "disagree": 0, "too_close_to_tell": 2}, "on_each_pair's_order": {"agree": 6, "disagree": 0}, "mean_difference": 0.0175, "mean_absolute_difference_as_percent_of_the_mean_size": 8.7, "mean_absolute_difference_in_changes_between_members_as_percent_of_their_mean_size": 6.4}}}]}